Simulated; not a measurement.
{"formula": "Np2N", "space_group": "P-3m1", "property": "Bader charges", "method": {"name": "r²SCAN, with Bader's analysis of the density", "program": "our DFT code", "known_error": "In our tests on over 100 crystals, our DFT code's and VASP's mean charges of an element differed by 0.01 e in the median, and by about 0.3 e at most, in perchlorates, where our DFT code's match a calculation with all the electrons."}, "notes": ["A Bader charge is not an oxidation state: in a salt it's usually smaller, and in an alloy it also counts how the atoms share the space.", "Our own script averages the atoms' charges, and gives any maximum of the density on a bond between two like atoms of a non-metal or metalloid to those atoms.", "Electrons between the atoms, as in an electride, count as an atom's unless the density has a maximum there.", "The values leave out spin–orbit coupling.", "The remaining notes are on the crystal's structure and ground state.", "A partly filled 5f shell has several states in r²SCAN, and a calculation can end in one that is up to 0.1 eV per atom above the lowest, with another gap and another ranking of the magnetic orders. In our tests, r²SCAN's volumes for metals with moments on uranium, plutonium or americium ran from 6% too small to 15% too large.", "The ground state's moments on neptunium are the spins alone, without the orbital moments that spin–orbit coupling brings. The real moments on neptunium, and their order, may be quite different, and in many such metals they vanish.", "DFT can miss strong correlation in the 5f bands of neptunium, so the real states at the Fermi level may be quite different."], "caution": "The crystal's structure or ground state is in some doubt; see the notes after the results.", "structure": {"cell": {"a": 3.378, "c": 4.383}, "sites": [["Np", "2d", "1/3", "2/3", 0.3344], ["N", "1a", 0, 0, 0]], "relaxed_in": "r²SCAN", "starting_structure": "a guess, made by putting other elements into another crystal's structure, and relaxing or resizing it with learned potentials"}, "values": {"mean_charges_e": {"Np": 0.78, "N": -1.57}, "mean_basin_volumes_Å3": {"Np": 16.2, "N": 10.8}}, "ground_state": {"method": "r²SCAN", "program": "our DFT code", "energy_above_hull_meV_per_atom": 9, "magnetic_order": "antiferromagnetic"}, "notes_on_the_results": {"notes": ["The remaining notes are on the crystal's structure and ground state.", "Only some starts reach its moments, and DFT often gives such a metal moments that the real one lacks, so this one's may not be real.", "The moments vanish in a run with spin–orbit coupling, so the magnetic order that is given may exist only without it."]}, "run_times": {"this_property": ["Our DFT code, r²SCAN single point with Bader charges (6 atoms, 3,087 k-points, spin-polarised): 69 s on 16 vCPUs (Intel Xeon)."]}}